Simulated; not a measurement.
{"formula": "RaTiF6", "space_group": "R-3m", "property": "refractive index and optical absorption", "method": {"name": "r²SCAN by independent particles, moved to HSE06's gap, without excitons, local fields, phonons or spin–orbit coupling", "program": "dft", "known_error": "In our tests on 54 crystals with direct gaps over 1.2 eV, it missed the refractive index measured below the gap by 3% on average, while Abbe numbers were about a quarter too high, and absorption near the edge was often only half the measured."}, "notes": ["The onsets share the error of HSE06's gap. We have no test on such crystals, and in our tests on other compounds of early transition metals HSE06 was usually wider than the measured gap, mostly an edge of absorption, by 0.4 to 1.0 eV.", "The remaining notes are on the crystal's structure and ground state.", "Rough estimates, from structures that learned potentials relaxed, put some other structures of this formula higher, and DFT didn't calculate them.", "Nearly all the compounds of Ra from which the hull is built are copies of like elements' compounds, so a missing competing phase is likelier than usual.", "The gap of a halide in r²SCAN is typically 25 to 35% too narrow, by our tests."], "structure": {"cell": {"a": 7.537, "c": 7.375}, "sites": [["Ra", "3a", 0, 0, 0], ["Ti", "3b", 0, 0, 0.5], ["F", "18h", 0.1146, 0.8854, 0.6526]], "relaxed_in": "r²SCAN", "starting_structure": "a guess, made by putting other elements into another crystal's structure, with its cell estimated from like compounds, by learned potentials and a fit to DFT's volumes"}, "values": {"refractive_index_at_long_wavelengths": 1.59, "electronic_permittivity": 2.53, "refractive_index_at_589_nm": 1.61, "refractive_index_at_589_nm_by_polarisation": {"across c": 1.6, "along c": 1.62}, "birefringence_at_long_wavelengths": 0.027, "birefringence_at_589_nm": 0.027, "abbe_number": 58, "onset_of_direct_absorption_at_1_per_μm_eV": 6.98, "onset_above_band_gap_eV": 0.19, "onset_of_direct_absorption_at_10_per_μm_eV": 7.22, "direct_absorption_at_589_nm_per_μm": 0, "efficiency_of_an_ideal_solar_cell_0.5_μm_thick_by_direct_absorption_percent": 0.0}, "ground_state": {"method": "r²SCAN", "program": "dft", "energy_above_hull_meV_per_atom": 0, "magnetic_order": "none"}, "notes_on_the_results": {"notes": ["Every transition is moved up by 1.67 eV, which makes the least direct gap 6.90 eV, as in HSE06. The band gap in HSE06 is 6.79 eV, and without phonons nothing is absorbed between the two.", "The transition across r²SCAN's least direct gap, at Γ, is forbidden or nearly so: its Kane energy 2|p|²/m is under 0.01 eV. The first transition at that point whose mean Kane energy is 1 eV or more lies 0.43 eV higher.", "The polarisations' onsets lie close together: their spread, from where one reaches 1 per μm to where all do, is 0.08 eV.", "Up to 14 eV, the mean ε₂, smoothed by 0.1 eV, has peaks of 4.6 at 8.0 eV, 1.0 at 8.8 eV, 3.4 at 10.5 eV and 3.5 at 11.4 eV."]}, "run_times": {"this_property": ["HSE06 single point with band energies (8 atoms, 54 k-points, bands at 2 k-points): 10 s on 16 vCPUs (Intel Xeon).", "r²SCAN single point with independent-particle optics, 2 runs (8 atoms, 175 k-points): 12 s (1 k-point for the optics, 27 empty bands) and 2.9 min (36 empty bands, k·p interpolation between the k-points) on 4 vCPUs (Intel Xeon).", "Together these used 15 vCPU-minutes."]}}